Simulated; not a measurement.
{"formula": "C16H19BrO2S", "space_group": "P-1", "property": "Bader charges", "method": {"name": "r²SCAN+rVV10, with Bader's analysis of the density", "program": "our DFT code", "known_error": "In our tests on over 100 crystals, our DFT code's and VASP's mean charges of an element differed by 0.01 e in the median, and by about 0.3 e at most, in perchlorates, where our DFT code's match a calculation with all the electrons."}, "notes": ["Sites are numbered by element in the order of the structure's list, and are given only where an element's atoms differ by 0.05 e or more.", "A Bader charge is not an oxidation state: in a salt it's usually smaller, and in an alloy it also counts how the atoms share the space.", "Our own script averages the atoms' charges, and gives any maximum of the density on a bond between two like atoms of a non-metal or metalloid to those atoms.", "The remaining notes are on the crystal's structure and ground state.", "In a crystal of molecules, the gap in r²SCAN+rVV10 was typically 35 to 45% narrower than by G₀W₀ in our tests."], "values": {"mean_charges_e": {"C": 0.04, "H": 0.03, "O": -1.24, "S": 1.35, "Br": -0.1}, "charges_of_unlike_sites_e": {"C1": -0.12, "C2": 0.0, "C3": 0.01, "C4": 0.03, "C5": 0.02, "C6": 0.04, "C7": 0.01, "C8": 0.46, "C9": 0.05, "C10": 0.03, "C11": 0.01, "C12": -0.11, "C13": -0.01, "C14": 0.02, "C15": -0.17, "C16": 0.44, "H1": 0.04, "H2": 0.07, "H3": -0.01, "H4": 0.05, "H5": 0.0, "H6": 0.03, "H7": 0.09, "H8": 0.1, "H9": -0.02, "H10": 0.01, "H11": 0.0, "H12": 0.02, "H13": 0.03, "H14": 0.0, "H15": 0.05, "H16": 0.02, "H17": 0.04, "H18": 0.04, "H19": -0.01, "O1": -1.15, "O2": -1.34}, "mean_basin_volumes_Å3": {"C": 9.3, "H": 6.9, "O": 16.0, "S": 16.8, "Br": 36.4}}, "structure": {"cell": {"a": 6.406, "b": 11.023, "c": 11.807, "alpha": 103.82, "beta": 101.96, "gamma": 107.85}, "sites": [["C", "2i", 0.0088, 0.1606, 0.4447], ["C", "2i", 0.0113, 0.4531, 0.3231], ["C", "2i", 0.0814, 0.1552, 0.3404], ["C", "2i", 0.1179, 0.8397, 0.1488], ["C", "2i", 0.1384, 0.8461, 0.0238], ["C", "2i", 0.1496, 0.2394, 0.5619], ["C", "2i", 0.151, 0.7148, 0.1712], ["C", "2i", 0.2538, 0.5453, 0.3774], ["C", "2i", 0.3059, 0.2331, 0.3498], ["C", "2i", 0.3664, 0.8395, 0.0096], ["C", "2i", 0.3746, 0.3172, 0.5725], ["C", "2i", 0.3771, 0.7084, 0.1541], ["C", "2i", 0.3977, 0.2284, 0.2431], ["C", "2i", 0.3945, 0.7124, 0.0283], ["C", "2i", 0.4247, 0.5911, 0.3279], ["C", "2i", 0.4439, 0.3133, 0.4675], ["H", "2i", 0.0149, 0.6109, 0.7688], ["H", "2i", 0.0367, 0.6094, 0.6205], ["H", "2i", -0.0038, 0.7607, 0.9523], ["H", "2i", 0.0372, 0.9101, 0.7488], ["H", "2i", 0.0506, 0.1624, 0.8434], ["H", "2i", 0.0067, 0.6246, 0.1072], ["H", "2i", 0.1036, 0.4914, 0.685], ["H", "2i", 0.0906, 0.24, 0.6413], ["H", "2i", 0.1219, 0.9381, 0.0103], ["H", "2i", 0.1466, 0.7156, 0.2633], ["H", "2i", 0.2476, 0.9304, 0.2205], ["H", "2i", 0.2646, 0.162, 0.1578], ["H", "2i", 0.2602, 0.6227, 0.9577], ["H", "2i", 0.3782, 0.8426, 0.9192], ["H", "2i", 0.4699, 0.3284, 0.2349], ["H", "2i", 0.4415, 0.2919, 0.981], ["H", "2i", 0.4625, 0.8093, 0.7445], ["H", "2i", 0.4754, 0.2103, 0.7738], ["H", "2i", 0.5089, 0.9285, 0.0769], ["O", "2i", 0.3307, 0.6029, 0.5022], ["O", "2i", 0.3639, 0.4414, 0.8367], ["S", "2i", 0.4026, 0.5519, 0.1712], ["Br", "2i", 0.3005, 0.9456, 0.5733]], "relaxed_in": "r²SCAN+rVV10", "starting_structure": "a measured one from the Crystallography Open Database"}, "ground_state": {"method": "r²SCAN+rVV10", "program": "our DFT code", "energy_above_hull_meV_per_atom": 163, "magnetic_order": "none"}, "run_times": {"this_property": ["Our DFT code, r²SCAN+rVV10 single point with Bader charges (78 atoms, 72 k-points): 35 s on 16 vCPUs (AMD EPYC)."]}}